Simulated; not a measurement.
{"formula": "CaMg3Cu8", "space_group": "R3m", "property": "plasma frequency and Fermi velocity", "method": {"name": "r²SCAN", "program": "The DFT code and BoltzTraP2 26.3.1", "known_error": "In our tests on 28 metals, its plasma frequencies missed the measured ones by 13% in the median and were mostly too high, most of all in the magnets Fe and FeSn, at 1.7 and 2.6 times the measured."}, "notes": ["BoltzTraP2 interpolated the bands from 6944 irreducible k-points. The sums over the Fermi surface are at 300 K, without spin–orbit coupling. The plasma frequency is Drude's, unscreened. All electrons are taken to have one mean free path λ, which isn't calculated. Correlations that make electrons heavier are left out."], "structure": {"cell": {"a": 4.985, "c": 24.674}, "sites": [["Ca", "3a", 0, 0, 0], ["Mg", "3a", 0, 0, 0.1285], ["Mg", "3a", 0, 0, 0.4981], ["Mg", "3a", 0, 0, 0.6173], ["Cu", "3a", 0, 0, 0.3112], ["Cu", "3a", 0, 0, 0.8121], ["Cu", "9b", 0.1661, 0.8339, 0.3977], ["Cu", "9b", 0.1677, 0.8323, 0.8935]], "relaxed_in": "r²SCAN", "starting_structure": "a calculated one from the Alexandria database"}, "values": {"plasma_frequency_eV": 5.28, "rms_fermi_velocity_1e5_m_per_s": 6.19, "resistivity_times_mean_free_path_1e-16_ohm_m2": 12.2, "lowest_plasma_frequency_eV": 4.87, "highest_plasma_frequency_eV": 6.02, "resistivity_times_mean_free_path_along_best_axis_1e-16_ohm_m2": 10.1, "resistivity_times_mean_free_path_along_worst_axis_1e-16_ohm_m2": 13.5}, "ground_state": {"method": "r²SCAN", "program": "dft", "energy_above_hull_meV_per_atom": 4, "magnetic_order": "none"}, "notes_on_the_results": {"notes": ["The plasma frequency is 4.87 eV in the ab plane and 6.02 along c, with a root mean square of 5.28. On their own k-mesh, these sums have 0.41 states per eV and atom at the Fermi level.", "The resistivity times λ is 13.5 × 10⁻¹⁶ Ω m² in the ab plane and 10.1 along c, with a harmonic mean of 12.2."]}, "run_times": {"this_property": ["r²SCAN single point with band energies (12 atoms, 256 k-points, bands at 58 k-points): 37 s on 4 vCPUs (AMD EPYC).", "r²SCAN single point with band energies, 20 runs (12 atoms, 256 k-points): from 19 s (bands at 132 k-points) to 49 s (bands at 826 k-points) on 16 vCPUs (AMD EPYC), summing to 12 min.", "BoltzTraP2, band interpolation and Boltzmann transport, 5 runs (12 atoms, 8 bands): from 7 s (132 irreducible k-points) to 38 s (2,480 irreducible k-points) on 4 vCPUs, summing to 89 s.", "BoltzTraP2, band interpolation and Boltzmann transport (12 atoms, 8 bands, 6,944 irreducible k-points): 2.6 min on 32 vCPUs (Intel Xeon).", "Together these used 4.7 vCPU-hours."]}}